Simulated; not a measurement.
{"formula": "La3Ti3O8Se2", "space_group": "P2_1/m", "property": "band gap and magnetic moments under pressure", "method": {"name": "r²SCAN+U (U = 1.4 eV on Ti), from cells of slightly less and more volume with the shape and atoms relaxed, at 0 K", "program": "dft", "known_error": "In our tests of r²SCAN on nine mostly stiff crystals without moments, the gap's dE/d ln V was on average 1.0 eV from the measured one and its dE/dP 7 meV per GPa, though a soft crystal's error per GPa can be many times that, and those tests say nothing of a magnet's slopes."}, "notes": ["The remaining notes are on the crystal's structure and ground state.", "r²SCAN+U can choose the wrong magnetic order, or give one to a crystal that really has none.", "A U can give moments to a compound with one d electron that really has none, as it does the metal SrVO₃, and VO₂, whose ions really pair."], "structure": {"cell": {"a": 9.955, "b": 3.976, "c": 13.831, "beta": 110.99}, "sites": [["La", "2e", 0.1142, 0.25, 0.1648], ["La", "2e", 0.1819, 0.25, 0.591], ["La", "2e", 0.3293, 0.25, 0.917], ["Ti", "2e", 0.4526, 0.25, 0.4056], ["Ti", "2e", 0.5488, 0.25, 0.2305], ["Ti", "2e", 0.7818, 0.25, 0.5992], ["O", "2e", 0.2524, 0.25, 0.422], ["O", "2e", 0.3795, 0.25, 0.2512], ["O", "2e", 0.4063, 0.25, 0.7652], ["O", "2e", 0.5276, 0.25, 0.087], ["O", "2e", 0.5705, 0.25, 0.5646], ["O", "2e", 0.64, 0.25, 0.383], ["O", "2e", 0.8565, 0.25, 0.7374], ["O", "2e", 0.9108, 0.25, 0.5311], ["Se", "2e", 0.8211, 0.25, 0.9806], ["Se", "2e", 0.8633, 0.25, 0.2528]], "relaxed_in": "r²SCAN+U (U = 1.4 eV on Ti)", "starting_structure": "a guess, made by putting other elements into another crystal's structure, and relaxing or resizing it with learned potentials"}, "values": {"gap_slope_with_pressure_meV_per_GPa": null, "gap_slope_with_log_volume_eV": null, "least_direct_gap_slope_with_log_volume_eV": null, "log_moment_slope_with_log_volume": null, "hydrostatic_bulk_modulus_GPa": null}, "ground_state": {"method": "r²SCAN+U", "program": "dft", "energy_above_hull_meV_per_atom": 0, "band_gap_eV": 1.02, "magnetic_order": "antiferromagnetic"}, "notes_on_the_results": {"notes": ["The atoms move on by up to 0.07 Å once they are relaxed more tightly, even with no strain, so the numbers that follow may be far off, and don't count as results. With 2% less and more volume (steps of 0.02 in ln V), and the shape and atoms relaxed, in the same magnetic order, the pressure changes by +2.21 and −2.01 GPa, which is a bulk modulus of 105 GPa. Each 1% of volume changes a by 0.39%, b by 0.26% and c by 0.26%, and the angles too. The r²SCAN+U gap changes by −54 meV when squeezed and by +49 meV when stretched, so dE/d ln V is 2.58 eV and dE/dP is −24.5 meV per GPa. The least direct gap changes by −50 meV when squeezed and by +46 meV when stretched, so its dE/d ln V is 2.39 eV and its dE/dP is −22.7 meV per GPa. The integral of the spin density's size, which is 0.06 μB per atom, changes by −0.59% when squeezed and by +0.51% when stretched, so d ln m/d ln V is 0.28."]}, "run_times": {"this_property": ["r²SCAN+U relaxation in a fixed cell, 11 runs (64 atoms, 48 k-points, spin-polarised): from 6.1 min (10 steps) to 23 min (11 steps) on 16 vCPUs, summing to 2.5 h.", "r²SCAN+U single point with band energies, 3 runs (64 atoms, 48 k-points, bands at 29 k-points, spin-polarised): 3.1 to 5.8 min each on 16 vCPUs (Intel Xeon), summing to 14 min.", "Together these used 44 vCPU-hours."]}}